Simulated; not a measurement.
{"formula": "BeS", "space_group": "P6_3mc", "property": "Seebeck coefficient against doping and temperature", "of": {"carriers": "electrons"}, "method": {"name": "Boltzmann equation at a constant relaxation time, on r²SCAN's bands with spin–orbit coupling", "program": "The DFT code and BoltzTraP2 26.3.1", "known_error": "In our only tests with gaps over 1 eV in r²SCAN, on three oxides and TiCoSb, whose gaps reach 2.2 eV, it fell short of all 14 measured coefficients, typically by a third. Our checks add no k-points between the lines that a note describes, so a value can occasionally be off by several times what they show, above all where many bands cross near an edge, as in a supercell."}, "notes": ["Each mass is that of one parabolic band with as many electrons and the same conductivity or Seebeck coefficient.", "The values without an axis are for grains of all orientations side by side.", "While one sign of carrier conducts, the coefficient depends on how the relaxation time changes with energy, and not on its length. The second set of values has scattering in proportion to the density of states, which in doped crystals missed measurements by more, nearly always falling short, and sometimes had the wrong sign.", "The highest power factor is sought among the dopings of 10¹⁷ to 10²¹ per cm³ that give the coefficient the carriers' own sign, and leave the Fermi level within 0.5 eV of the gap.", "Doping only moves the Fermi level in the static crystal's bands, which is crude at 10²¹ per cm³. Phonon drag and polarons are left out, and whether the crystal can be so doped or so heated isn't calculated.", "The remaining notes are on the crystal's structure and ground state.", "The gap in r²SCAN is typically 20 to 30% too narrow, by our tests."], "structure": {"cell": {"a": 3.442, "c": 56.259}, "sites": [["Be", "2a", 0, 0, 0], ["Be", "2a", 0, 0, 0.1499], ["Be", "2a", 0, 0, 0.2999], ["Be", "2b", "1/3", "2/3", 0.05], ["Be", "2b", "1/3", "2/3", 0.1999], ["Be", "2b", "1/3", "2/3", 0.3498], ["Be", "2b", "1/3", "2/3", 0.45], ["Be", "2b", "1/3", "2/3", 0.6], ["Be", "2b", "1/3", "2/3", 0.7499], ["Be", "2b", "1/3", "2/3", 0.8999], ["S", "2a", 0, 0, 0.0375], ["S", "2a", 0, 0, 0.1874], ["S", "2a", 0, 0, 0.3373], ["S", "2b", "1/3", "2/3", 0.0875], ["S", "2b", "1/3", "2/3", 0.2374], ["S", "2b", "1/3", "2/3", 0.3873], ["S", "2b", "1/3", "2/3", 0.4875], ["S", "2b", "1/3", "2/3", 0.6374], ["S", "2b", "1/3", "2/3", 0.7874], ["S", "2b", "1/3", "2/3", 0.9375]], "relaxed_in": "r²SCAN", "starting_structure": "a guess, made by putting other elements into another crystal's structure, and relaxing or resizing it with learned potentials"}, "values": {"net_doping_per_cm3": [1e+18, 1e+19, 1e+20, 1e+21], "seebeck_coefficient_microvolt_per_K": {"300 K": [-494, -298, -113, -27], "600 K": [-567, -370, -177, -53], "900 K": [-615, -417, -224, -78]}, "seebeck_coefficient_with_scattering_by_density_of_states_microvolt_per_K": {"300 K": [-466, -273, -106, -20], "600 K": [-545, -348, -155, -30], "900 K": [-582, -384, -188, -41]}, "seebeck_coefficient_by_axis_microvolt_per_K": {"a": {"300 K": [-499, -302, -115, -28], "600 K": [-570, -372, -178, -54], "900 K": [-616, -418, -224, -78]}, "c": {"300 K": [null, null, null, null], "600 K": [null, null, null, null], "900 K": [null, null, null, null]}}, "conductivity_over_relaxation_time_1e18_per_ohm_m_s": {"300 K": [0.05, 0.5, 4.7, 41], "600 K": [0.047, 0.47, 4.6, 41], "900 K": [0.045, 0.45, 4.5, 40]}, "conductivity_over_relaxation_time_by_axis_1e18_per_ohm_m_s": {"a": {"300 K": [0.07, 0.7, 6.8, 60], "600 K": [0.068, 0.68, 6.7, 59], "900 K": [0.066, 0.66, 6.5, 58]}, "c": {"300 K": [null, null, null, null], "600 K": [null, null, null, null], "900 K": [null, null, null, null]}}, "fermi_level_above_the_conduction_band_bottom_eV": {"300 K": [-0.09, -0.02, 0.06, 0.38], "600 K": [-0.22, -0.1, 0.04, 0.38], "900 K": [-0.38, -0.2, 0.0, 0.37]}, "conductivity_mass_in_electron_masses": {"300 K": [0.56, 0.57, 0.6, 0.68], "600 K": [0.6, 0.6, 0.61, 0.69], "900 K": [0.62, 0.62, 0.63, 0.7]}, "seebeck_mass_in_electron_masses": {"300 K": [1.0, 1.0, 0.9, 0.9], "600 K": [0.89, 0.88, 0.84, 0.89], "900 K": [0.86, 0.86, 0.85, 0.9]}, "highest_power_factor_over_relaxation_time_1e10_W_per_m_K2_s": {"300 K": 6.6, "600 K": 15, "900 K": null}, "doping_at_that_power_factor_per_cm3": {"300 K": 5e+19, "600 K": 1e+20, "900 K": null}, "seebeck_coefficient_at_that_power_factor_microvolt_per_K": {"300 K": -162, "600 K": -156, "900 K": null}, "gap_of_these_bands_eV": 3.62}, "ground_state": {"method": "r²SCAN", "program": "dft", "energy_above_hull_meV_per_atom": 0, "magnetic_order": "none"}, "notes_on_the_results": {"notes": ["The bands have a gap of 3.62 eV, against a gap of 3.65 eV without spin–orbit coupling.", "The sums count the calculated bands' states within 1.2 eV of the band edges, with BoltzTraP2's limit on the Fermi function's argument (fd._FD_XMAX) set to 60. For the second set, our script finds the mean squared velocity at each energy in bins of 0.005 meV, on up to eight randomly shifted k-meshes.", "BoltzTraP2 interpolated the bands from 157 k-points that symmetry leaves distinct, and misses further points near the edges by about 5 meV. The crystal's lattice planes lie up to 56.3 Å apart, so each k-point near a band edge was put on a line of 16 across the zone, at right angles to those planes. As a check, the sums were repeated with lines of half as many, and with a Fourier series that is smoother from one line to the next, each time with other random shifts. That changes the given tables of Seebeck coefficients and conductivities by 5% or less, with a coefficient's size taken as at least 86 μV/K and at most 500. Any that it changes by over 5%, or doesn't give, is null, as is an axis's coefficient wherever its conductivity is. So is any mass or power factor that rests on one, or itself changes by over 10%, or whose best doping isn't settled."]}, "run_times": {"this_property": ["r²SCAN+SOC single point with band energies, 2 runs (40 atoms, 49 k-points): 53 s (bands at 16 k-points) and 87 s (bands at 52 k-points) on 16 vCPUs (AMD EPYC).", "r²SCAN+SOC single point with band energies (40 atoms, 49 k-points, bands at 135 k-points): 8.3 min on 16 vCPUs (Intel Xeon).", "BoltzTraP2, band interpolation and Boltzmann transport, 3 runs (40 atoms, 106 bands): from 4.2 min (89 irreducible k-points) to 15 min (157 irreducible k-points) on 4 vCPUs (AMD EPYC), summing to 30 min.", "Together these used 4.9 vCPU-hours."]}}